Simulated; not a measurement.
{"formula": "Rb2Y2HfS6", "space_group": "C2/m", "property": "spin–orbit splittings at the band edges", "method": {"name": "r²SCAN with spin–orbit coupling", "program": "dft", "known_error": "In our tests on 11 semiconductors with no atom heavier than tellurium, r²SCAN's split-off energies were typically 5% under the measured ones (in Carrier and Wei, arXiv:cond-mat/0403409), while its gaps are usually too narrow, and its spin splittings have had only one test against measurement (Sakano et al., arXiv:1205.3005)."}, "notes": ["The bands, and so the gap, were made self-consistent with spin–orbit coupling, with no atom moved.", "The crystal has an inversion, which with time reversal keeps every level twofold, so no band's spins are split.", "Coordinates of k are in the reciprocal axes of the conventional cell.", "The remaining notes are on the crystal's structure and ground state.", "The gap in r²SCAN+rVV10 is typically 20 to 30% too narrow, by our tests."], "structure": {"cell": {"a": 6.774, "b": 11.653, "c": 8.091, "beta": 106.72}, "sites": [["Rb", "4g", 0, 0.1709, 0], ["Y", "4h", 0, 0.3335, 0.5], ["Hf", "2c", 0, 0, 0.5], ["S", "4i", 0.2492, 0, 0.3134], ["S", "8j", 0.2223, 0.1573, 0.6877]], "relaxed_in": "r²SCAN+rVV10", "starting_structure": "a calculated one from the Alexandria database"}, "values": {"r²SCAN_gap_without_the_coupling_eV": 2.44, "r²SCAN_gap_with_the_coupling_eV": 2.4, "valence_top_at": "Γ", "conduction_bottom_at": "zone-boundary point k = (0, 1, 0)", "valence_spin_splitting_meV": 0, "valence_spin_splitting_coefficient_α_eV_Å": 0, "conduction_spin_splitting_meV": 0, "conduction_spin_splitting_coefficient_α_eV_Å": 0}, "ground_state": {"method": "r²SCAN+rVV10", "program": "dft", "energy_above_hull_meV_per_atom": 0, "magnetic_order": "none"}, "notes_on_the_results": {"notes": ["Without the coupling, neither edge is a threefold level that lies clear of the other bands, so no split-off energy is given."]}, "run_times": {"this_property": ["r²SCAN single point (11 atoms, 30 k-points): 8 s on 4 vCPUs (Intel Xeon).", "r²SCAN single point (11 atoms, 180 k-points): 12 s on 16 vCPUs (AMD EPYC).", "r²SCAN single point with band energies (11 atoms, 30 k-points, bands at 76 k-points): 6 s on 16 vCPUs (AMD EPYC).", "r²SCAN single point with band energies (11 atoms, 30 k-points, bands at 10 k-points): 11 s on 4 vCPUs (Intel Xeon).", "r²SCAN+SOC single point with band energies (11 atoms, 30 k-points, with a search for the band edges over many further k-points): 15 s on 16 vCPUs (AMD EPYC).", "Together these used 10 vCPU-minutes."]}}